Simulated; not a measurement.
{"formula": "MoSe6ICl6", "space_group": "P-1", "property": "band gap", "method": {"name": "HSE06, without phonons or spin–orbit coupling", "program": "dft", "known_error": "In our one test on a magnet of a 4d or 5d metal HSE06's gap was about 2 eV wider than the measured one, and in 44 magnetic insulators of 3d metals it missed by 0.7 eV on average."}, "notes": ["The least direct gap is taken within one spin.", "Spin–orbit coupling, which is left out, may narrow this gap.", "In our tests on 207 iodides, it took 0.2 eV off the gap in the median, and up to 0.5.", "An atomic sphere holds only a third to three quarters of a 4d or 5d ion's spin.", "Coordinates of k are in the reciprocal axes of the conventional cell.", "The remaining notes are on the crystal's structure and ground state.", "r²SCAN+U+rVV10 can choose the wrong magnetic order, or give one to a crystal that really has none."], "caution": "The crystal's structure or ground state is in some doubt; see the notes after the results.", "structure": {"cell": {"a": 6.631, "b": 7.371, "c": 7.972, "alpha": 92.79, "beta": 98.57, "gamma": 94.92}, "sites": [["Mo", "1a", 0, 0, 0], ["Se", "2i", 0.3511, 0.7242, 0.6246], ["Se", "2i", 0.4323, 0.4798, 0.2252], ["Se", "2i", 0.4817, 0.2456, 0.6216], ["I", "1g", 0, 0.5, 0.5], ["Cl", "2i", 0.0934, 0.0164, 0.2963], ["Cl", "2i", 0.1297, 0.7161, 0.981], ["Cl", "2i", 0.3216, 0.1441, 0.9682]], "relaxed_in": "r²SCAN+U+rVV10 (U = 2.7 eV on Mo)", "starting_structure": "a guess, made by putting other elements into another crystal's structure, and relaxing or resizing it with learned potentials"}, "values": {"band_gap_eV": 0.89, "gap_type": "indirect, but nearly direct", "valence_top_at": "zone-boundary point k = (0, 0, 0.5)", "conduction_bottom_at": "Γ", "least_direct_gap_eV": 0.91, "least_direct_gap_at": "zone-boundary point k = (0, 0, 0.5)", "band_gap_with_spin_orbit_eV": null, "sizes_of_the_largest_moments_within_atomic_spheres_μB": {"Mo": 0.71}}, "ground_state": {"method": "r²SCAN+U+rVV10", "program": "dft", "energy_above_hull_meV_per_atom": 47, "band_gap_eV": 0.35, "band_gap_with_spin_orbit_eV": 0.31, "magnetic_order": "ferromagnetic", "kind_of_order_is_decided_in_this_method": false}, "notes_on_the_results": {"notes": ["Both edges belong to the majority spin.", "HSE06 with spin–orbit coupling isn't set up here for magnets. The change that the coupling makes in r²SCAN+U+rVV10 would leave a gap of 0.85 eV, but what it does to this partly filled shell there needn't hold in HSE06.", "The remaining notes are on the crystal's structure and ground state.", "The magnetic order is undecided, since the lowest states are too close to rank with confidence.", "The gap depends on the order: in r²SCAN+U+rVV10 and on the same k-points, another state, with opposed spins and no net moment, has a gap that is 0.07 eV wider.", "The gap in r²SCAN+U+rVV10 may be too narrow, but a U on Mo or W can also open a gap in a crystal that is really a metal."]}, "run_times": {"this_property": ["HSE06 single point with band energies, 2 runs (14 atoms, 24 k-points, bands at 7 k-points, spin-polarised): 83 s to 2.4 min each on 16 vCPUs (Intel Xeon).", "PBEsol+U single point, 6 runs (14 atoms, 8 k-points, spin-polarised): 10 to 22 s each on 4 vCPUs (Intel Xeon), summing to 99 s.", "PBEsol+U search for the lowest filling of the orbitals (14 atoms, 8 k-points, spin-polarised, light settings): 3.6 min on 4 vCPUs (Intel Xeon).", "Together these used 81 vCPU-minutes."]}}